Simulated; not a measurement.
{"formula": "BaAu2SiTe4", "space_group": "I222", "property": "refractive index and optical absorption", "method": {"name": "r²SCAN+rVV10 by independent particles, moved to HSE06's gap, without excitons, local fields, phonons or spin–orbit coupling", "program": "dft", "known_error": "In our tests on 54 crystals with direct gaps over 1.2 eV, it missed the refractive index measured below the gap by 3% on average, while Abbe numbers were about a quarter too high, and absorption near the edge was often only half the measured."}, "notes": ["Coordinates of k are in the reciprocal axes of the conventional cell.", "The remaining notes are on the crystal's structure and ground state.", "The ground state's two gaps alone don't show whether spin–orbit coupling has inverted the bands.", "Without spin–orbit coupling, a narrow gap in r²SCAN+rVV10 of a compound of Sb, Te, Hg or Tl can be too wide as well as too narrow."], "caution": "Some of these results are doubtful; see the notes after them.", "structure": {"cell": {"a": 7.174, "b": 8.279, "c": 8.738}, "sites": [["Ba", "2a", 0, 0, 0], ["Au", "4j", 0, 0.5, 0.1676], ["Si", "2c", 0, 0, 0.5], ["Te", "8k", 0.201, 0.1814, 0.6653]], "relaxed_in": "r²SCAN+rVV10", "starting_structure": "a calculated one from the Open Quantum Materials Database"}, "values": {"refractive_index_at_long_wavelengths": 3.0, "electronic_permittivity": 9.01, "refractive_index_at_589_nm": 3.53, "refractive_index_at_589_nm_by_polarisation": {"along a": 3.88, "along b": 3.45, "along c": 3.23}, "birefringence_at_long_wavelengths": 0.336, "birefringence_at_589_nm": 0.644, "abbe_number": null, "onset_of_direct_absorption_at_1_per_μm_eV": 1.72, "onset_above_band_gap_eV": 1.19, "onset_of_direct_absorption_at_10_per_μm_eV": 2.35, "direct_absorption_at_589_nm_per_μm": 4.7, "efficiency_of_an_ideal_solar_cell_0.5_μm_thick_by_direct_absorption_percent": 7.6}, "ground_state": {"method": "r²SCAN+rVV10", "program": "dft", "energy_above_hull_meV_per_atom": 39, "magnetic_order": "none"}, "notes_on_the_results": {"notes": ["Every transition is moved up by 0.29 eV, which makes the least direct gap 0.53 eV, as in HSE06. That is also its band gap.", "The transition across r²SCAN+rVV10's least direct gap, at the zone-boundary point k = (0, 0, 1), is weak: its Kane energy 2|p|²/m is 0.07 eV, as a mean over polarisations (0.00 along a, 0.00 along b and 0.22 along c). The first transition at that point whose mean Kane energy is 1 eV or more lies 1.75 eV higher.", "Direct absorption that is under 1 per μm, but can still matter in a thick piece, begins at the least direct gap of 0.53 eV.", "Some polarisation reaches 1 per μm at 1.60 eV, and at 1.85 eV all of them do, a spread of 0.24 eV. By axis, it is first reached at 1.60 eV along a, 1.85 eV along b and 1.67 eV along c.", "Up to 8 eV, the mean ε₂, smoothed, has peaks of 12 at 3.8 eV and 12 at 4.7 eV.", "Light of 589 nm lies above the direct gap, so the index there is the real part of a complex one, which we haven't tested and which can change fast with the wavelength. The mean index rises by 0.1131 from 656 to 486 nm, for an Abbe number of 22.4, which doesn't count, since the crystal absorbs at or near those wavelengths.", "Sunlight (AM1.5G) offers 65.8 mA/cm² above the band gap of 0.53 eV, of which a film 500 nm thick on a mirror, with no reflection at its front, absorbs 32.9. With only the radiative loss of a perfect absorber with that gap, a film's efficiency would be 7.6%. That is as uncertain as the absorption near the edge.", "The shift exceeds the gap that it corrects, so the strength of the absorption near the edge is uncertain. If p, d or f levels of Au and Te form a band edge, spin–orbit coupling mixes them, which can brighten a weak or forbidden transition, though not one that parity forbids, and can shrink the spread between polarisations.", "Spin–orbit coupling may invert these bands, which would make this spectrum's edge false.", "The onsets share the error of HSE06's gap. In our tests on 27 semiconductors to which it gave under 1 eV, HSE06 missed the measured gap by 0.2 eV on average."]}, "run_times": {"this_property": ["HSE06 single point (8 atoms, 4×4×4 k-mesh): 25 s on 16 vCPUs (AMD EPYC).", "HSE06 single point with band energies (8 atoms, 4×4×4 k-mesh, bands at 4 k-points): 59 s on 16 vCPUs (AMD EPYC).", "r²SCAN+rVV10 single point with independent-particle optics, 2 runs (8 atoms, 5×5×5 k-mesh): 29 s (1 k-point for the optics, 17 empty bands) and 5.0 min (51 empty bands) on 4 vCPUs (AMD EPYC).", "Together these used 44 vCPU-minutes."]}}